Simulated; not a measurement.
{"formula": "PtPSe4", "space_group": "C2/m", "property": "plasma frequency and Fermi velocity", "method": {"name": "r²SCAN+rVV10", "program": "The DFT code and BoltzTraP2 26.3.1", "known_error": "In our tests on 28 metals, its plasma frequencies missed the measured ones by 13% in the median and were mostly too high, most of all in the magnets Fe and FeSn, at 1.7 and 2.6 times the measured."}, "notes": ["BoltzTraP2 interpolated the bands from 463 irreducible k-points. The sums over the Fermi surface are at 300 K, without spin–orbit coupling. The plasma frequency is Drude's, unscreened. All electrons are taken to have one mean free path λ, which isn't calculated. Correlations that make electrons heavier are left out."], "structure": {"cell": {"a": 13.196, "b": 3.554, "c": 6.144, "beta": 116.85}, "sites": [["Pt", "2a", 0, 0, 0], ["P", "2d", 0, 0.5, 0.5], ["Se", "4i", 0.1229, 0, 0.786], ["Se", "4i", 0.3798, 0, 0.714]], "relaxed_in": "r²SCAN+rVV10", "starting_structure": "a calculated one from the Alexandria database"}, "values": {"plasma_frequency_eV": 2.46, "rms_fermi_velocity_1e5_m_per_s": 3.45, "resistivity_times_mean_free_path_1e-16_ohm_m2": 29.6, "lowest_plasma_frequency_eV": 1.54, "highest_plasma_frequency_eV": 3.29, "resistivity_times_mean_free_path_along_best_axis_1e-16_ohm_m2": 18.0, "resistivity_times_mean_free_path_along_worst_axis_1e-16_ohm_m2": 64.0}, "ground_state": {"method": "r²SCAN+rVV10", "program": "dft", "energy_above_hull_meV_per_atom": 93, "magnetic_order": "none"}, "notes_on_the_results": {"notes": ["The plasma frequency is 3.29 eV along b, 2.24 at 29° from [101] and 1.54 at 15° from [10−1], with a root mean square of 2.46. On their own k-mesh, these sums have 0.42 states per eV and atom at the Fermi level.", "The resistivity times λ is 18.0 × 10⁻¹⁶ Ω m² along b, 32.9 at 29° from [101] and 64.0 at 14° from [10−1], with a harmonic mean of 29.6."]}, "run_times": {"this_property": ["r²SCAN+rVV10 single point with band energies, 3 runs (6 atoms, 384 k-points): from 8 s (bands at 463 k-points) to 16 s (bands at 320 k-points) on 16 vCPUs, summing to 38 s.", "BoltzTraP2, band interpolation and Boltzmann transport, 2 runs (6 atoms, 2 bands): 3 s (176 irreducible k-points) and 3 s (463 irreducible k-points) on 4 vCPUs (AMD EPYC).", "Together these used 11 vCPU-minutes."]}}